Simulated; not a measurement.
{"formula": "Ag2CdGeTe2Se2", "space_group": "C2", "property": "self-trapping of a carrier as a small polaron", "of": {"carrier": "hole"}, "method": {"name": "r²SCAN+rVV10 supercell at one k-point, searched from several distortions in PBEsol, with the carrier's self-interaction avoided by taking its energy from an orbital of the distorted, neutral cell and its forces from a run with a twentieth of it", "program": "VASP 6.6.1, with our DFT code for the permittivities", "known_error": "In 34 cases in oxides and halides, of which only three were free holes, it agreed with measurement on whether a carrier traps itself."}, "notes": ["A starting distortion around a single atom was calculated for Te, Ag and Se, and for no other element.", "Only a few of the crystal's bonds and sites were distorted, so a trap elsewhere isn't ruled out.", "The values leave out spin–orbit coupling.", "The remaining notes are on the crystal's structure and ground state.", "The ground state's two gaps alone don't show whether spin–orbit coupling has inverted the bands.", "r²SCAN+rVV10 puts Cu's and Ag's filled d levels too high, so such a compound's gap is typically 0.6 to 1.1 eV too narrow, and can close.", "With spin–orbit coupling a gap in r²SCAN+rVV10 is usually too narrow, unless the bands are inverted, so it needn't be nearer the real one than the gap without."], "values": {"trapping_energy_eV": 0.0}, "structure": {"cell": {"a": 13.625, "b": 6.096, "c": 6.067, "beta": 115.02}, "sites": [["Ag", "4c", 0.2481, 0, 0.2837], ["Cd", "2a", 0, 0.5347, 0], ["Ge", "2b", 0, 0.0522, 0.5], ["Te", "4c", 0.1307, 0.7986, 0.8459], ["Se", "4c", 0.114, 0.2608, 0.3693]], "relaxed_in": "r²SCAN+rVV10", "starting_structure": "a calculated one from the Open Quantum Materials Database"}, "ground_state": {"method": "r²SCAN+rVV10", "program": "our DFT code", "energy_above_hull_meV_per_atom": 34, "magnetic_order": "none"}, "notes_on_the_results": {"notes": ["The supercell has 48 atoms, and its images lie 11.5 Å apart. In that cell, at one mean-value k-point, away from Γ, VASP relaxed six starting distortions with PBEsol, in which none bound the hole, and then the likeliest of them with r²SCAN+rVV10. In r²SCAN+rVV10, at that k-point, the undistorted cell's highest filled orbital is 39% on Te, 34% on Ag and 24% on Se, counting only what lies within spheres about the atoms.", "No self-trapped hole was found. From the likeliest starting structure it spread too far to count as localised in both functionals, even when the forces that it exerts on the atoms were artificially increased. So the trapping energy is given as 0. A large polaron, wider than the cell, isn't ruled out."]}, "run_times": {"this_property": ["Our DFT code, r²SCAN single point, 2 runs (8 atoms): 8 s (48 k-points) and 28 s (180 k-points) on 4 vCPUs (Intel Xeon 6975P-C).", "Our DFT code, r²SCAN single point with band energies, 2 runs (8 atoms, 96 k-points): 15 s (bands at 5 k-points) and 68 s (bands at 185 k-points) on 4 vCPUs (Intel Xeon 6975P-C).", "Our DFT code, r²SCAN DFPT permittivity and Born charges with their ground state (8 atoms, 32 k-points): 2.2 min on 16 vCPUs (AMD EPYC).", "Our DFT code, r²SCAN DFPT Γ-point phonons with their ground state (8 atoms, 32 k-points): 26 s on 16 vCPUs (AMD EPYC)."]}}